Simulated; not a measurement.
{"series": "Exchange of Cl in MMe2Cl with HF, in the gas", "what_changes": "the central atom, M", "about": "These values are gathered from the members' own records, and the series may have further members that aren't given here. A pair of members is compared in the methods that have both. The methods disagree on it if two put it in opposite orders, each by more than any stated margin, and it's otherwise too close to tell if one is within that margin. Signs are counted likewise. A percentage is null where the mean size is within the margin. Agreement between methods doesn't show that they're right.", "quantities": [{"quantity": "the reaction's enthalpy at 298 K, in kJ/mol", "methods_and_checks": ["Single points, in Gaussian bases, on PBE0-D3(BJ) structures, with shared vibrational and spin–orbit terms. CCSD(T) is in a triple-zeta basis, with MP2's correction to quadruple zeta. A member may never have been made. The check that follows covers only the members that are marked as within it. On 30 measured exchange enthalpies (nearly all the mean, per ligand, of replacing all of a centre's halides, methyls or hydrides with HF or water), ωB97M-V is off by a mean of 5 kJ/mol (11%), and passes the marks that were set beforehand."], "members": [{"member": "AlMe2Cl", "note": "It's within the check.", "ωB97M-V": -22.7, "PBE0-D3(BJ)": -16.4, "r²SCAN-D4": -23.4, "ωB97M(2)": -22.8, "CCSD(T)": -24.4}, {"member": "GaMe2Cl", "note": "It's within the check.", "ωB97M-V": 25.0, "PBE0-D3(BJ)": 30.5, "r²SCAN-D4": 23.0, "ωB97M(2)": 24.4, "CCSD(T)": 27.7}, {"member": "InMe2Cl", "ωB97M-V": 47.1, "PBE0-D3(BJ)": 52.4, "r²SCAN-D4": 44.0, "ωB97M(2)": 46.7, "CCSD(T)": 50.6}], "agreement": {"margin": 4.0, "all methods": {"on_each_member's_sign": {"agree": 3, "disagree": 0}, "on_each_pair's_order": {"agree": 3, "disagree": 0}}, "PBE0-D3(BJ) against ωB97M-V": {"on_each_member's_sign": {"agree": 3, "disagree": 0}, "on_each_pair's_order": {"agree": 3, "disagree": 0}, "mean_difference": 5.7, "mean_absolute_difference_as_percent_of_the_mean_size": 18.0, "mean_absolute_difference_in_changes_between_members_as_percent_of_their_mean_size": 1.4}, "r²SCAN-D4 against ωB97M-V": {"on_each_member's_sign": {"agree": 3, "disagree": 0}, "on_each_pair's_order": {"agree": 3, "disagree": 0}, "mean_difference": -1.93, "mean_absolute_difference_as_percent_of_the_mean_size": 6.1, "mean_absolute_difference_in_changes_between_members_as_percent_of_their_mean_size": 3.4}, "ωB97M(2) against ωB97M-V": {"on_each_member's_sign": {"agree": 3, "disagree": 0}, "on_each_pair's_order": {"agree": 3, "disagree": 0}, "mean_difference": -0.367, "mean_absolute_difference_as_percent_of_the_mean_size": 1.2, "mean_absolute_difference_in_changes_between_members_as_percent_of_their_mean_size": 0.7}, "CCSD(T) against ωB97M-V": {"on_each_member's_sign": {"agree": 3, "disagree": 0}, "on_each_pair's_order": {"agree": 3, "disagree": 0}, "mean_difference": 1.5, "mean_absolute_difference_as_percent_of_the_mean_size": 8.3, "mean_absolute_difference_in_changes_between_members_as_percent_of_their_mean_size": 7.4}}}, {"quantity": "the saddle point's enthalpy over the separate reactants at 298 K, in kJ/mol", "methods_and_checks": ["Single points, in Gaussian bases, on PBE0-D3(BJ) structures, with shared vibrational and spin–orbit terms. CCSD(T) is in a triple-zeta basis, with MP2's correction to quadruple zeta. A member may never have been made. The check that follows covers only the members that are marked as within it. A check on 9 measured activation energies (of β-hydride elimination from alkyls of B, Al and Ga, and of the decay of SiH4, Si2H6 and GeH4) missed its marks, as only 5 gave a saddle in PBE0. With ωB97M-V added for such saddles, 9 of the same cases give one, and ωB97M-V is off by a mean of 10 kJ/mol (6.3%), and most on Si2H6, whose saddle lies under its products. Its changes between like molecules are 83% off, and too few are clear for a verdict. Any complex of the two reactants isn't calculated here. Where a Lewis acid meets a base such as NH3 or H2O, the barrier from their complex can be higher by 100 kJ/mol or more."], "members": [{"member": "AlMe2Cl", "note": "The saddle lies below the separate reactants, which first bind to each other. In enthalpy the saddle lies below the separate products, so parting those takes more than this barrier.", "ωB97M-V": -38.4, "PBE0-D3(BJ)": -42.2, "r²SCAN-D4": -53.9, "ωB97M(2)": -34.0, "CCSD(T)": -33.4}, {"member": "GaMe2Cl", "note": "The saddle lies below the separate reactants, which first bind to each other. In enthalpy the saddle lies below the separate products, so parting those takes more than this barrier.", "ωB97M-V": -5.4, "PBE0-D3(BJ)": -5.4, "r²SCAN-D4": -18.4, "ωB97M(2)": -3.4, "CCSD(T)": 1.1}], "agreement": {"margin": 4.0, "all methods": {"on_each_member's_sign": {"agree": 1, "disagree": 0, "too_close_to_tell": 1}, "on_each_pair's_order": {"agree": 1, "disagree": 0}}, "PBE0-D3(BJ) against ωB97M-V": {"on_each_member's_sign": {"agree": 2, "disagree": 0}, "on_each_pair's_order": {"agree": 1, "disagree": 0}, "mean_difference": -1.9, "mean_absolute_difference_as_percent_of_the_mean_size": 8.7, "mean_absolute_difference_in_changes_between_members_as_percent_of_their_mean_size": 11.5}, "r²SCAN-D4 against ωB97M-V": {"on_each_member's_sign": {"agree": 2, "disagree": 0}, "on_each_pair's_order": {"agree": 1, "disagree": 0}, "mean_difference": -14.2, "mean_absolute_difference_as_percent_of_the_mean_size": 65.1, "mean_absolute_difference_in_changes_between_members_as_percent_of_their_mean_size": 7.6}, "ωB97M(2) against ωB97M-V": {"on_each_member's_sign": {"agree": 1, "disagree": 0, "too_close_to_tell": 1}, "on_each_pair's_order": {"agree": 1, "disagree": 0}, "mean_difference": 3.2, "mean_absolute_difference_as_percent_of_the_mean_size": 14.6, "mean_absolute_difference_in_changes_between_members_as_percent_of_their_mean_size": 7.3}, "CCSD(T) against ωB97M-V": {"on_each_member's_sign": {"agree": 1, "disagree": 0, "too_close_to_tell": 1}, "on_each_pair's_order": {"agree": 1, "disagree": 0}, "mean_difference": 5.75, "mean_absolute_difference_as_percent_of_the_mean_size": 26.3, "mean_absolute_difference_in_changes_between_members_as_percent_of_their_mean_size": 4.5}}}]}